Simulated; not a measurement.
{"formula": "Ni(SCN)2", "space_group": "C2/m", "property": "band gap and magnetic moments under pressure", "method": {"name": "r²SCAN+rVV10, from cells of slightly less and more volume with the shape and atoms relaxed, at 0 K", "program": "dft", "known_error": "In our tests of r²SCAN on nine mostly stiff crystals without moments, the gap's dE/d ln V was on average 1.0 eV from the measured one and its dE/dP 7 meV per GPa, though a soft crystal's error per GPa can be many times that, and those tests say nothing of a magnet's slopes."}, "notes": ["Its molecules, chains or layers are only weakly bound to one another, so the modulus, and any slope per GPa, is rough.", "The remaining notes are on the crystal's structure and ground state.", "Without a U, the gap in r²SCAN+rVV10 of a compound with moments on an open d shell can be several times too narrow.", "r²SCAN+rVV10 can choose the wrong magnetic order, or give one to a crystal that really has none."], "caution": "Some of these results are doubtful; see the notes after them.", "values": {"gap_slope_with_pressure_meV_per_GPa": -27.0, "gap_slope_with_log_volume_eV": 0.63, "least_direct_gap_slope_with_log_volume_eV": 0.44, "log_moment_slope_with_log_volume": 0.04, "hydrostatic_bulk_modulus_GPa": 23.5}, "measured": ["Measured: bulk modulus 15.6 GPa (295 K, neutron powder diffraction to 6.7 kbar)."], "structure": {"cell": {"a": 10.399, "b": 3.607, "c": 6.087, "beta": 106.73}, "sites": [["Ni", "2a", 0, 0, 0], ["C", "4i", 0.2347, 0, 0.7869], ["N", "4i", 0.1327, 0, 0.8304], ["S", "4i", 0.3812, 0, 0.7349]], "relaxed_in": "r²SCAN+rVV10", "starting_structure": "a measured one from the Crystallography Open Database"}, "ground_state": {"method": "r²SCAN+rVV10", "program": "dft", "energy_above_hull_meV_per_atom": 313, "band_gap_eV": 1.48, "magnetic_order": "antiferromagnetic"}, "notes_on_the_results": {"notes": ["With 2% less and more volume (steps of 0.02 in ln V), and the shape and atoms relaxed, in the same magnetic order, the pressure changes by +0.52 and −0.42 GPa, which is a bulk modulus of 23.5 GPa. Each 1% of volume changes a by 0.07%, b by 0.24% and c by 0.66%, and the angles too.", "The r²SCAN+rVV10 gap changes by −13 meV when squeezed and by +13 meV when stretched, so dE/d ln V is 0.63 eV and dE/dP is −27.0 meV per GPa.", "The least direct gap changes by −10 meV when squeezed and by +8 meV when stretched, so its dE/d ln V is 0.44 eV and its dE/dP is −18.8 meV per GPa.", "The integral of the spin density's size, which is 0.32 μB per atom, changes by −0.08% when squeezed and by +0.07% when stretched, so d ln m/d ln V is 0.04.", "A slope of under 1 eV in the volume is within the method's error, so even its sign is unsure."]}, "run_times": {"this_property": ["r²SCAN+rVV10 relaxation in a fixed cell, 7 runs (14 atoms, 180 k-points, spin-polarised): from 16 s (2 steps) to 36 s (5 steps) on 16 vCPUs (AMD EPYC), summing to 2.6 min.", "r²SCAN+rVV10 single point with band energies, 3 runs (14 atoms, 180 k-points, bands at 56 k-points, spin-polarised): 12 to 17 s each on 16 vCPUs (AMD EPYC), summing to 43 s.", "Together these used 54 vCPU-minutes."]}}